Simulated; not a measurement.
{"formula": "SnGe7", "space_group": "P-43m", "property": "plasma frequency and Fermi velocity", "method": {"name": "r²SCAN", "program": "The DFT code and BoltzTraP2 26.3.1", "known_error": "In our tests on 28 metals, its plasma frequencies missed the measured ones by 13% in the median and were mostly too high, most of all in the magnets Fe and FeSn, at 1.7 and 2.6 times the measured."}, "notes": ["The remaining notes are on the crystal's structure and ground state.", "r²SCAN puts grey tin, the reference for Sn, about 0.1 eV per atom too far below white tin, the metal (against the real difference in Mehl et al., arXiv:2010.07168). So a metal's formation energy can be about 0.1 eV too high for each Sn atom, as our fit to measured intermetallics also finds, with a wide scatter. That changes its energy above the hull only where elemental Sn is a competing phase."], "caution": "Some of these results are doubtful; see the notes after them.", "values": {"plasma_frequency_eV": null, "rms_fermi_velocity_1e5_m_per_s": null, "resistivity_times_mean_free_path_1e-16_ohm_m2": null}, "structure": {"cell": {"a": 5.795}, "sites": [["Sn", "1a", 0, 0, 0], ["Ge", "3c", 0, 0.5, 0.5], ["Ge", "4e", 0.2584, 0.2584, 0.2584]], "relaxed_in": "r²SCAN", "starting_structure": "an ordered model of a disordered alloy, made by putting other elements into a structure from the Materials Project or the Crystallography Open Database and relaxing it with the learned potential PET-OMat"}, "ground_state": {"method": "r²SCAN", "program": "dft", "energy_above_hull_meV_per_atom": 35, "magnetic_order": "none"}, "notes_on_the_results": {"notes": ["BoltzTraP2 interpolated the bands from 650 irreducible k-points. The sums over the Fermi surface are at 300 K, without spin–orbit coupling. The plasma frequency is Drude's, unscreened. All electrons are taken to have one mean free path λ, which isn't calculated. Correlations that make electrons heavier are left out. The figures below failed a check, so they are only a guide, and aren't given as values.", "The plasma frequency is 0.20 eV in all directions. The root-mean-square velocity is 3.57 × 10⁵ m/s.", "The resistivity times λ is 5400 × 10⁻¹⁶ Ω m² in all directions. A product of over 999 isn't given as a value, since it is only rough, and the k-mesh's noise can make it far too low.", "With under 0.02 states per eV and atom at the Fermi level the sums are unsure, since the k-meshes may miss or misjudge such small pockets of carriers. The valence and conduction bands overlap by next to nothing, if at all, so the number of carriers depends strongly on the temperature.", "A plasma frequency under 0.2 eV may be mostly the k-mesh's noise.", "The remaining notes are on the crystal's structure and ground state.", "The ground state's bands, in r²SCAN, touch or overlap only slightly, and that functional can close a real gap."]}, "run_times": {"this_property": ["r²SCAN single point with band energies, 3 runs (8 atoms, 256 k-points): from 8 s (bands at 28 k-points) to 16 s (bands at 110 k-points) on 4 vCPUs (AMD EPYC), summing to 34 s.", "r²SCAN single point with band energies, 6 runs (8 atoms, 256 k-points): from 14 s (bands at 280 k-points) to 24 s (bands at 650 k-points) on 16 vCPUs, summing to 1.8 min.", "BoltzTraP2, band interpolation and Boltzmann transport, 5 runs (8 atoms, 6 bands): from 4 s (28 irreducible k-points) to 9 s (650 irreducible k-points) on 4 vCPUs (Intel Xeon), summing to 33 s.", "Together these used 33 vCPU-minutes."]}}